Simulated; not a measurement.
{"property": "capture of carriers at a defect's level", "host": "α-quartz SiO₂", "formula": "SiO2", "space_group": "P3_221", "defect": "C on a site of Si next to C on a site of Si", "symbol": "C_Si–C_Si", "level": "(0/-1)", "method": "Every value is calculated by DFT, and not measured, in our plane-wave PAW DFT code. Each is under its method's name: the screened hybrid HSE06; DD-r²SCAN, which is r²SCAN with a share of 1/ε∞ = 0.417 of unscreened exact exchange; the middle-range hybrid HISS; or plain r²SCAN, whose gap is too narrow. The cell has 144 sites, on r²SCAN's lattice, with one mean-value k-point and smooth cutoffs centred on 510 eV (HSE06 and HISS) and 540 eV (DD-r²SCAN and r²SCAN). Each charge's start came from a search of many sites, shapes and spins in r²SCAN and HSE06, on an earlier build. HSE06 relaxed those starts. To find two states that a downhill path joins, one charge's structure is then given the other charge and relaxed. Each method relaxed both states at those spins, and followed each along the line through the minima, with closed shells kept unpolarised. Lower electronic states were searched for at both minima's structures, and not at the other points. The points take a looser SCF tolerance than the default, which moved a test's energy by under 0.2 meV. Where the carrier leaves its orbital on the defect, the difference of the two curves is extended as a straight line. Levels have Kumagai and Oba's correction (Phys. Rev. B 89, 195205), and count from that method's own band edges. The ions beyond the cell are added, as a second vibration that a point charge displaces, to the relaxation energies, Huang–Rhys factors, light, barriers and cross-sections. Cross-sections follow Alkauskas, Yan and Van de Walle (Phys. Rev. B 90, 075202), on each method's anharmonic curves. All take HSE06's electron–phonon coupling with the bands within 26 meV of the edge, uncorrected for the cell's charge, and a point charge's Sommerfeld factor at HSE06's harmonic mean mass. That analysis is by our own code. There is no spin–orbit coupling, dispersion term, vibrational entropy or narrowing of the gap by vibrations.", "lab_check": {"result": "This kind missed most of the marks that were set before it was compared with measurements. Only its levels passed. The figures are HSE06's, mostly for Si, Ge and GaN, and no gate oxide or silicon nitride was checked.", "levels": "Passed in HSE06 and DD-r²SCAN, and missed in the other two. 55 of 57 were found, and missed by 0.13 eV on average (10% of the gap), and by up to 0.67. DD-r²SCAN's missed by 0.13, HISS's by 0.18 and r²SCAN's by 0.28. Differences within a host missed by 0.14 eV, which is 90% of their mean size, though those over 0.2 eV had the right sign in 93% of pairs. The only three in oxides (Ga₂O₃ and ZnO) were all about 0.4 eV too shallow (34 to 71% of their depth). HSE06's gaps of GaN and AlN are 8% too narrow, and the other hybrids' 5 to 16% too wide. Oxides' gaps may be further off.", "relaxation_energies": "Missed. 20 were too large by 0.17 eV on average (53% of the measured mean), as an offset and not a factor, and the other hybrids' were larger still. In GaN about 0.07 eV of that comes from how the measured ones are defined. Changes within a host were good to 28%, and those over 0.1 eV had the right sign in 96% of pairs. Ten phonon energies were 37% too low, largely as they leave out the ions beyond the cell.", "light": "Missed. All 16 energies were too low, by 0.45 eV on average (17%; DD-r²SCAN's missed by 12% and HISS's by 11%) and by up to 1.3 in ZnO, though changes over 0.2 eV within a host all had the right sign. Ten widths in GaN were within 11% on average, but their order was unreliable.", "cross_sections": "Missed badly. 30 of 44 got a value. The 16 that release under three times their relaxation energy were off by a median factor of 10, and by up to 10⁵. The other 14 were off by a median factor of about 6,000, and by up to 10¹⁰ or more, nearly all too low, as were all 7 at attractive centres.", "barriers": "Missed. The cross-sections' own had a value for only 11, which missed by 0.02 eV on average, or as much as their size. Of the 16 classical barriers on the curves, 8 were under 0.1 eV, and the rest were 0.12 to 2.3 eV. So a high barrier or a small cross-section here doesn't show that the real capture is slow."}, "known_error": "A random sample, of 69 levels of 25 defects, was repeated in HSE06 in a cell about twice as large, at one k-point. In gaps over 2 eV the levels moved by 0.3% of the gap on average, the relaxation energies by 1.5% of their mean and the barriers by 5% of theirs. In narrower gaps those were 1.3%, 7% and 27%, the last mostly in a few cases. Cross-sections typically moved under twofold, but at worst by over 10⁵ (in Ge). By the later, fuller set of those repeats, about one in nine distances between the minima, and one in seven Huang–Rhys factors, moved by 10% or more. Searching 26 crossings in all coordinates changed their barriers by about 20% of their mean, and lowered 5 by over 0.1 eV. In a small cell, VASP's HSE06 repeated 172 sums of the two relaxation energies to 0.3% of their mean in the wider gaps, and to 0.5% in the narrower. In one more it ended in another electronic state, and was 55% higher. A barrier that rests on an extended curve is rough. Searching 61 defects again, with three times the random moves, found a lower state at 7 of their 183 stable charges (4%).", "definitions": "Q is the mass-weighted distance along the straight line from the higher charge's minimum (x = 0) to the lower's (x = 1). A charge's relaxation energy is its energy at the other's structure above its own minimum. Its phonon energy is from the cell's curvature along Q about that minimum, and its Huang–Rhys factor counts the phonons in its relaxation. A barrier on the curves is the least classical energy at which the two states meet, with the carrier at its band's edge. Tunnelling or a crossing off the line can make a real activation energy far lower, and a repulsive centre's field adds to it. Marcus's is (released − λ)²/4λ, for the mean relaxation energy λ, where the two are within twofold. A capture is inverted if it releases more than the final charge's relaxation energy. Light's energies are vertical ones, between the level and that band's edge. They're given where they lie in the gap and both charges keep the carrier on the defect, and don't show that it glows. A width is at half height, for a Gaussian. It takes one vibration along the line for all those in the cell, and so is narrower than they would give wherever soft and stiff ones both take part. A cross-section is for direct capture by many phonons alone, into one final structure, and is the coefficient over √(3kT/m), with the density-of-states mass. It leaves out capture through excited or hydrogen-like states, other vibrations, Auger capture and light, so a real one can be far larger. The carrier is taken to be in its band, though many oxides trap holes by themselves. A host's atom between the sites, with an empty site beside it, has sometimes just swung aside by about 1 Å, with its bonds whole. A small v is a vacancy.", "notes_with_values_in_HSE06_unless_they_name_another_method": ["Some of these results are doubtful; see the notes after them."], "band_gap_eV": {"HSE06": 7.82, "DD-r²SCAN": 10.58, "HISS": 8.97, "r²SCAN": 6.61}, "level_above_valence_band_eV": {"HSE06": 5.55, "DD-r²SCAN": 7.08, "HISS": 6.18, "r²SCAN": 4.61}, "distance_between_the_minima_u½Å": {"HSE06": 2.14, "DD-r²SCAN": 2.17, "HISS": 2.11, "r²SCAN": 2.15}, "longest_move_of_an_atom_Å": {"HSE06": 0.29, "DD-r²SCAN": 0.29, "HISS": 0.29, "r²SCAN": 0.3}, "part_of_each_relaxation_energy_from_ions_beyond_the_cell_eV": 0.33, "states": [{"charge": 0, "net_spin_μB": 0, "structure_in_HSE06": "One O lies between the sites, with 1 C at 1.36 Å, 1 Si at 1.83 Å and 3 O at 2.10 to 2.33 Å. One C lies 0.49 Å from a 4-fold site of Si, with 4 O at 1.36 to 1.42 Å. One C lies 0.72 Å from a 4-fold site of Si, with 3 O at 1.26 to 1.28 Å. A 2-fold site of O is empty, 1.30 Å from the O, 2.03 Å from the C and 2.32 Å from the C.", "relaxation_energy_eV": {"HSE06": 2.6, "DD-r²SCAN": 2.78, "HISS": 2.71, "r²SCAN": 2.51}, "phonon_energy_meV": {"HSE06": 62, "DD-r²SCAN": 63, "HISS": 64, "r²SCAN": 62}, "Huang_Rhys_factor": {"HSE06": 39.0, "DD-r²SCAN": 41.0, "HISS": 40.0, "r²SCAN": 38.0}}, {"charge": -1, "net_spin_μB": 1, "structure_in_HSE06": "One O lies between the sites, with 1 C at 1.35 Å, 1 Si at 1.80 Å and 3 O at 2.10 to 2.33 Å. One C lies 0.51 Å from a 4-fold site of Si, with 4 O at 1.35 to 1.43 Å. One C lies between the sites, with 3 O at 1.33 to 1.37 Å. A 4-fold site of Si is empty, 2.86 Å from the O, 3.54 Å from the C and 1.00 Å from the C. A 2-fold site of O is empty, 1.34 Å from the O, 2.05 Å from the C and 2.60 Å from the C. The two empty sites are 1.61 Å apart.", "relaxation_energy_eV": {"HSE06": 2.0, "DD-r²SCAN": 2.19, "HISS": 2.08, "r²SCAN": 1.99}, "phonon_energy_meV": {"HSE06": 71, "DD-r²SCAN": 72, "HISS": 73, "r²SCAN": 70}, "Huang_Rhys_factor": {"HSE06": 26.0, "DD-r²SCAN": 28.0, "HISS": 27.0, "r²SCAN": 26.0}}], "electron_capture": {"reaction": "C_Si–C_Si(0) + e⁻ → C_Si–C_Si(-1)", "centre": "neutral", "energy_released_eV": {"HSE06": 2.27, "DD-r²SCAN": 3.5, "HISS": 2.79, "r²SCAN": 2.0}, "barrier_on_the_curves_eV": {"HSE06": 0.03, "DD-r²SCAN": "not found, as the level stops moving", "HISS": "not found, as the level stops moving", "r²SCAN": 0.0}, "Marcus's_barrier_eV": {"HSE06": 0.0, "DD-r²SCAN": 0.1, "HISS": 0.02, "r²SCAN": 0.01}, "emitted_light_eV": {"HSE06": 0.27, "DD-r²SCAN": 1.31, "HISS": 0.71}, "its_width_at_0_K_eV": {"DD-r²SCAN": 0.6}, "absorbed_light_that_frees_the_carrier_eV": {"HSE06": 4.87, "DD-r²SCAN": 6.28, "HISS": 5.5, "r²SCAN": 4.51}, "direct_multiphonon_cross_section_at_300_K_cm²": {"HSE06": 2.3e-15, "r²SCAN": 4.8e-15}, "in_HSE06": {"coupling_eV_per_u½Å": 0.024, "coupling_taken_at": "C_Si–C_Si(-1)", "Sommerfeld_factor_at_300_K": 1.0, "coefficient_at_300_K_cm³_per_s": 3.8e-08, "cross_section_cm²": {"150 K": 3.2e-15, "450 K": 1.9e-15}, "its_activation_energy_near_300_K_eV": -0.01}}, "hole_capture": {"reaction": "C_Si–C_Si(-1) + h⁺ → C_Si–C_Si(0)", "centre": "attractive", "energy_released_eV": {"HSE06": 5.55, "DD-r²SCAN": 7.08, "HISS": 6.18, "r²SCAN": 4.61}, "barrier_on_the_curves_eV": {"DD-r²SCAN": "over 2.5"}, "Marcus's_barrier_eV": {"HSE06": 1.15, "DD-r²SCAN": 2.13, "HISS": 1.5, "r²SCAN": 0.62}, "emitted_light_eV": {"HSE06": 2.95, "DD-r²SCAN": 4.3, "HISS": 3.48, "r²SCAN": 2.1}, "its_width_at_0_K_eV": {"HSE06": 0.99, "DD-r²SCAN": 1.04, "HISS": 1.04, "r²SCAN": 0.92}, "absorbed_light_that_frees_the_carrier_eV": {"HSE06": 7.56, "DD-r²SCAN": 9.27, "HISS": 8.27, "r²SCAN": 6.6}, "doubts_on_the_cross_section": "An attractive centre often captures much faster through its hydrogen-like states.", "direct_multiphonon_cross_section_at_300_K_cm²": {"HSE06": 2.6e-22, "DD-r²SCAN": "under 1e-24", "HISS": 5.7e-24, "r²SCAN": 1.4e-19}, "in_HSE06": {"coupling_eV_per_u½Å": 0.017, "coupling_taken_at": "C_Si–C_Si(-1)", "Sommerfeld_factor_at_300_K": 63.0, "coefficient_at_300_K_cm³_per_s": 1.5e-15, "cross_section_cm²": {"150 K": 2.3e-22, "450 K": 7.8e-22}, "its_activation_energy_near_300_K_eV": 0.04}}, "agreement_between_methods": {"the_level_lies": {"in the gap's upper half": "HSE06, DD-r²SCAN, HISS and r²SCAN"}, "the_lower_barrier_on_the_curves_is": {"the electron's": "HSE06 and r²SCAN"}, "the_electron's_capture_is": {"inverted": "HSE06, DD-r²SCAN, HISS and r²SCAN"}, "the_hole's_capture_is": {"inverted": "HSE06, DD-r²SCAN, HISS and r²SCAN"}, "range_of_λ_among_the_hybrids_as_percent_of_its_mean": 8}, "atoms_in_HSE06": {"orbital_that_takes_the_carrier": "By Löwdin's projections at x = 0.5 and one k-point, which can make like atoms differ, it has 58% on C2 (mostly p), 12% on O2 (mostly p), 12% on O3 (mostly p) and 11% on O4 (mostly p), and 0% on the half of the atoms that is furthest from the defect.", "bonds_and_near_distances_that_change_most_Å_from_0_to_-1": ["Si4–O2 1.707 → 1.605", "O4–C2 1.282 → 1.370", "Si2–O3 1.725 → 1.639", "O3–C2 1.279 → 1.363", "Si3–O4 1.711 → 1.636", "O2–C2 1.264 → 1.335"], "columns": "atom | place at x = 0, in Å from the defect's middle | move to x = 1, in Å | moments at x = 0 and 1, in μB | Bader charges likewise", "nearest_atoms": ["O1 | 1.11 -0.09 0.10 | 0.04 -0.02 -0.01 | 0.00 0.00 | -1.34 -1.34", "C1 | 1.29 0.24 -1.20 | 0.03 0.00 -0.01 | 0.00 0.00 | 2.20 2.20", "C2 | -2.23 0.17 1.02 | -0.25 0.06 0.14 | 0.00 0.56 | 2.49 1.79", "O2 | -1.63 0.93 1.83 | 0.11 0.04 -0.12 | 0.00 0.12 | -1.42 -1.47", "O3 | -2.69 0.63 -0.08 | 0.00 -0.13 -0.08 | 0.00 0.11 | -1.38 -1.41", "O4 | -2.38 -1.07 1.30 | 0.06 -0.04 0.10 | 0.00 0.11 | -1.40 -1.42", "O5 | 2.65 0.48 -1.21 | 0.03 0.00 -0.02 | 0.00 0.00 | -1.36 -1.36", "O6 | 0.53 1.36 -1.57 | 0.03 0.00 0.00 | 0.00 0.00 | -1.44 -1.44", "O7 | 0.93 -0.78 -2.12 | 0.01 0.01 -0.01 | 0.00 0.00 | -1.41 -1.42", "Si1 | 2.90 -0.01 0.45 | 0.01 0.00 -0.01 | 0.00 0.00 | 3.33 3.33", "Si2 | -4.10 0.23 -0.99 | 0.02 -0.01 0.00 | 0.00 0.02 | 3.34 3.34", "Si3 | -3.12 -2.01 2.53 | 0.00 0.01 0.00 | 0.00 0.02 | 3.35 3.34", "Si4 | -0.64 2.16 2.48 | -0.03 -0.04 -0.03 | 0.00 0.02 | 3.35 3.36"]}, "curves_in_HSE06": {"columns": "x | Q in u½Å | the cell's energy in eV above its own minimum, of C_Si–C_Si(0) | of C_Si–C_Si(-1). Brackets mark a point that the curve leaves out, as one charge's electrons are changing their state there or before it, and a dash one that wasn't obtained.", "points": ["-1.13 | -2.41 | 2.597 | 3.050", "-0.82 | -1.76 | 1.399 | 2.472", "-0.54 | -1.15 | 0.597 | 2.170", "-0.25 | -0.54 | 0.134 | 1.964", "0.00 | 0.00 | 0.000 | 1.668", "0.25 | 0.53 | 0.135 | 1.163", "0.50 | 1.07 | 0.550 | 0.597", "0.75 | 1.60 | 1.261 | 0.164", "1.00 | 2.14 | 2.270 | 0.000", "1.24 | 2.64 | 3.464 | 0.159", "1.46 | 3.11 | 4.712 | 0.603", "1.69 | 3.62 | 6.124 | 1.392", "1.95 | 4.17 | (7.712) | 2.580"]}, "host_crystal": {"primitive_cell_Å": ["4.9192 0.0000 0.0000", "-2.4596 4.2602 0.0000", "0.0000 0.0000 5.4160"], "supercell_matrix": [[-2, 1, 0], [-2, -3, 0], [2, 1, 2]], "nearest_image_Å": 13, "means_over_directions_in_r²SCAN": {"optical_permittivity": 2.4, "static_permittivity": 4.5, "mean_longitudinal_optical_phonon_meV": 124}, "masses_of_one_band_and_valley_in_HSE06": {"electron": {"density_of_states": 0.49, "harmonic_mean": 0.49}, "hole": {"density_of_states": 4.2, "harmonic_mean": 3.0}}}, "notes_on_the_results": {"notes_with_values_in_HSE06_unless_they_name_another_method": ["This C_Si–C_Si(0) lies 0.49 eV above the lowest that was found at that charge, and so is metastable. The level between the two charges' lowest states is at 6.04 eV from the valence band's edge.", "In the search for starts this pair at 0 lay above its separated parts at every Fermi level, so there it isn't bound, and would last only while they can't move.", "In DD-r²SCAN and HISS the level stops moving along the line before it reaches the conduction band. An excited state, which an extended curve may follow, or other motions could still take it there, so this doesn't show that electrons are captured slowly.", "A level that involves a strongly relaxed state can depend on the cell. "]}, "run_times": ["HSE06 relaxation and search for lower electronic states in our DFT code, 4 runs (144 atoms): 18 to 25 s each on one H100.", "HSE06 in our DFT code: both charges' relaxations, the points of both curves, and the searches for lower electronic states (144 atoms): 122 s on one H100.", "HSE06 relaxation of the perfect supercell, and band edges in the primitive cell, in our DFT code (144 atoms): 15 s on one H200.", "HSE06 electron–phonon couplings with the band edges in our DFT code (144 atoms): 109 s on one H100.", "DD-r²SCAN in our DFT code: both charges' relaxations, the points of both curves, and the searches for lower electronic states (144 atoms): 171 s on one H100.", "DD-r²SCAN relaxation of the perfect supercell, and band edges in the primitive cell, in our DFT code (144 atoms): 14 s on one H200.", "HISS in our DFT code: both charges' relaxations, the points of both curves, and the searches for lower electronic states (144 atoms): 183 s on one H100.", "HISS relaxation of the perfect supercell, and band edges in the primitive cell, in our DFT code (144 atoms): 24 s on one H200.", "r²SCAN in our DFT code: both charges' relaxations, the points of both curves, and the searches for lower electronic states (144 atoms): 783 s on 32 vCPUs (AMD EPYC 9755).", "r²SCAN relaxation of the perfect supercell, and band edges in the primitive cell, in our DFT code (144 atoms): 10 s on 32 vCPUs (AMD EPYC)."]}